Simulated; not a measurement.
{"formula": "K4CaCl6", "space_group": "R-3c", "property": "orbital make-up of the electronic states", "method": {"name": "r²SCAN+rVV10, with Löwdin's projections of the states", "program": "our DFT code", "known_error": "In our tests on 61 crystals, our DFT code and VASP agreed within 0.05 eV on a centre and 1 point on a share nine times in ten, but another choice of orbitals often changes a share by 10 to 60% of itself, and typically moves a centre by 0.1 eV, or by 0.3 for an early metal's d and 0.7 for a metal's p."}, "notes": ["Our DFT code projects the states on free atoms' orbitals, made orthogonal by Löwdin's method, and our own script averages over energy, so counts and shares are approximate.", "A shell's centre is the mean energy of the middle 80% of its filled states, over all its element's atoms, and its marks are the means around their 10% and 90% points. Its count includes its share of the bonds, so a formally empty shell has one too.", "Energies are from the valence-band top, and states are counted down to −17 eV. A shell may have gaps between its marks, so its centre is a mean and needn't be a level. Weight in a distant band can pull a mark far out, and the centre too.", "The shares of the highest filled and the lowest empty state are means over any states that are degenerate with them. Those within 0.3 eV can differ, since a flatter band nearby can outweigh that state.", "The empty d shell of Ca is projected on for the shares, and not for the counts.", "The d shell of Ca is wide enough to take in part of the neighbours' states, so its weight in the filled states can be too high.", "The remaining notes are on the crystal's structure and ground state.", "The gap of a halide in r²SCAN+rVV10 is typically 25 to 35% too narrow, by our tests."], "caution": "Some of these results are doubtful; see the notes after them.", "values": {"filled_shells": {"K 3p": {"electrons_per_atom": 6.0, "centre_eV": -11.11, "lower_mark_eV": -11.2, "upper_mark_eV": -11.0}, "Cl 3p": {"electrons_per_atom": 5.8, "centre_eV": -0.78, "lower_mark_eV": -1.5, "upper_mark_eV": -0.1}}, "shares_within_0.3_eV_of_the_valence_band_top_percent": {"Cl 3p": 98, "the rest": 1}, "shares_within_0.3_eV_of_the_conduction_band_bottom_percent": {"Cl 3p": 2, "Ca 3d": 2, "the rest": 97}, "shares_of_the_highest_filled_state_percent": {"Cl 3p": 99, "the rest": 1}, "shares_of_the_lowest_empty_state_percent": {"Ca 3d": 1, "the rest": 99}}, "structure": {"cell": {"a": 12.108, "c": 14.942}, "sites": [["K", "6a", 0, 0, 0.25], ["K", "18e", 0.375, 0, 0.25], ["Ca", "6b", 0, 0, 0], ["Cl", "36f", 0.0312, 0.1951, 0.3947]], "relaxed_in": "r²SCAN+rVV10", "starting_structure": "a calculated one from the Alexandria database"}, "ground_state": {"method": "r²SCAN+rVV10", "program": "our DFT code", "energy_above_hull_meV_per_atom": 7, "magnetic_order": "none"}, "notes_on_the_results": {"notes": ["The highest energy at which K 3p holds most of the states is −10.91 eV, and the next band begins 8.95 eV above that.", "The rest of the states lies in shells that aren't named, such as most elements' outer s, or in no orbital, as between the atoms. At the conduction-band bottom it is so large that the named shells are a poor description. Most metals' empty p shells aren't projected on, so their neighbours' counts and shares take in part of that weight."]}, "run_times": {"this_property": ["Our DFT code, r²SCAN+rVV10 single point with density of states, 2 runs (22 atoms, 3×3×3 k-mesh, 7×7×7 k-mesh for the density of states): 54 to 72 s each on 16 vCPUs (Intel Xeon).", "Of these, the runs added for the analysis of the shells (methods run: r²SCAN+rVV10) used 19 vCPU-minutes.", "Of these, the runs added for the analysis of the band edges (methods run: r²SCAN+rVV10) used 14 vCPU-minutes.", "A calculation may also rest on runs that weren't added for it."]}}